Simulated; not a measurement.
{"reaction": "MoPhCl5 → MoCl5 + Ph", "what": "Loss of Ph from pentachloro(phenyl)molybdenum as a radical, in the gas", "ligands": {"Ph": "phenyl"}, "about": "Each species is calculated as one uncharged molecule in vacuum, in its lowest form found, whatever its form in a real solid, liquid or vapour. Molecules are chosen to fill series, and some have never been made.", "series": ["Loss of X from MoCl5X as a radical, in the gas"], "method": {"program": "The DFT code, in Gaussian basis sets, with all electrons and scalar relativity (X2C).", "structures": "Shapes, conformers and spins were searched with the learned potential OrbMol-v2. The lowest few of each spin were then relaxed in PBE0-D3(BJ), which also gave the harmonic vibrations. That used x2c-TZVPPall on C and H, and the energies' basis on other atoms.", "energies": "Single points on those structures, each with a search for lower electronic states, in x2c-TZVPPall (quadruple zeta from K on) with added diffuse functions, and with no counterpoise correction. Open shells are unrestricted, and so is a singlet where that lowers it. Each species has the spin that is lowest in ωB97M-V, which is the main method. ωB97M(2) is a double hybrid. Its second-order term can fail badly for a partly filled d shell, above all in the first row.", "CCSD(T)": "On restricted Hartree–Fock orbitals, in x2c-TZVPPall, plus MP2's change on going to x2c-QZVPPall with added diffuse functions. Hf to Hg instead have cc-pwCVTZ-PP and cc-pwCVQZ-PP, with core potentials. The valence is correlated, with any shells just under it, and the rest is frozen. It isn't extrapolated to a complete basis.", "thermal_terms": "An ideal gas at 1 bar, of rigid rotors with PBE0-D3(BJ)'s unscaled harmonic vibrations. The entropy of modes under about 100 cm⁻¹ is damped by Grimme's formula. Only one conformer counts, so entropies and free energies of floppy molecules are rough. All the methods share these terms, and the spin–orbit shift.", "charges_and_bond_orders": "Intrinsic charges and spin populations come from the DFT code's own form of intrinsic atomic orbitals, and bond orders are Wiberg–Mayer indices in similar orbitals.", "spin_orbit_coupling": "Its shift is that of self-consistent two-component PBE0, in a triple-zeta basis with spin–orbit core potentials on heavy atoms. A light degenerate radical has its first-order lowering instead, and a free F, Cl or Br atom has its hydride's shift plus that lowering (an atom's from the DFT code's built-in PBE atom)."}, "check_against_measurements": "This reaction counts as unchecked, as the check had too few cases like it. On 30 measured transition metals' bond enthalpies (nearly all to F, Cl or methyl, and none of them to Zr or Hf), ωB97M-V is off by a mean of 18 kJ/mol (4.8%), and passes the marks that were set beforehand.", "check_of_the_search": "Of 139 random reactions that were searched again, with 2.5 times the effort and other random starts, 0 of 263 species and 2 of 32 saddles came out over 4 kJ/mol lower. The largest fall in a barrier was 41 kJ/mol (13%). The reaction enthalpies moved by a mean of 0.1 kJ/mol (0.04%). That leaves out 1 whose repeat hadn't ended.", "doubts": ["Some of these results are doubtful; see the notes after them."], "products_less_reactants": {"enthalpy_at_298_K_kJ_per_mol": {"ωB97M-V": 60.4, "PBE0-D3(BJ)": 73.6, "r²SCAN-D4": 82.2, "ωB97M(2)": 96.4, "CCSD(T)": 90.5}, "agreement": "The 5 values agree on its sign. They span 36 kJ/mol, or 60% of ωB97M-V's.", "its_parts_kJ_per_mol": {"ωB97M-V electronic energy": 68.6, "spin–orbit shift": -1.6, "PBE0-D3(BJ) zero-point energy": -6.3, "heating to 298 K": -0.3}, "PBE0-D3(BJ)_entropy_at_298_K_J_per_mol_K": 175, "ωB97M-V_Gibbs_energy_at_1_bar_kJ_per_mol": {"298 K": 8, "500 K": -29, "700 K": -65}, "D3(BJ)_dispersion's_part_of_PBE0's_value_kJ_per_mol": 29.1}, "the_broken_bond_in_PBE0-D3(BJ)": {"ligand": "Ph", "distances_Å": {"Mo–C": 2.113}, "bond_order": 0.85, "relaxed_force_constant_N_per_m": 126, "ligand's_intrinsic_charge_e": -0.01, "ligand's_Bader_charge_e": -0.06, "electronic_energy_to_part_the_unrelaxed_fragments_kJ_per_mol": 185, "their_relaxation_afterwards_kJ_per_mol": {"the rest": -96, "the ligand": -7}}, "ceilings_on_the_rate": {"method": "A rough ceiling, as no path was searched: the equilibrium constant, times the rate at which the two products would rejoin if every collision of hard spheres 5 Å across did so, and at most kT/h. A barrier to rejoining, a change of spin or the need to line up makes the real rate lower, perhaps by powers of ten. It's the forward rate alone, in the high-pressure limit, so a small molecule at a reactor's pressure can be far slower, and a surface far faster. The rates aren't checked against measurements, and an error of 10 kJ/mol changes one 8-fold at 300 °C. The methods share their entropies, whose error can be tenfold too, and isn't in the spread.", "200 °C": {"log10_of_the_rate_per_s": {"ωB97M-V": 12.3, "PBE0-D3(BJ)": 10.9, "r²SCAN-D4": 9.9, "ωB97M(2)": 8.4, "CCSD(T)": 9.0}, "spread_across_methods_in_powers_of_ten": 4.0, "in_ωB97M-V": {"set_by": "the products' parting", "ΔH_kJ_per_mol": 59, "log10_of_the_prefactor_of_exp(−ΔH/RT)_per_s": 18.8}}, "300 °C": {"log10_of_the_rate_per_s": {"ωB97M-V": 13.1, "PBE0-D3(BJ)": 12.3, "r²SCAN-D4": 11.5, "ωB97M(2)": 10.2, "CCSD(T)": 10.8}, "spread_across_methods_in_powers_of_ten": 2.9, "at the cap that kT/h sets": ["ωB97M-V"]}, "400 °C": {"log10_of_the_rate_per_s": {"ωB97M-V": 13.1, "PBE0-D3(BJ)": 13.1, "r²SCAN-D4": 12.6, "ωB97M(2)": 11.5, "CCSD(T)": 12.0}, "spread_across_methods_in_powers_of_ten": 1.6, "at the cap that kT/h sets": ["ωB97M-V", "PBE0-D3(BJ)"]}}, "species": [{"species": "MoPhCl5", "name": "pentachloro(phenyl)molybdenum", "formula": "C6H5Cl5Mo", "spin": "singlet", "starts_relaxed": {"by the learned potential": 24, "by DFT, until clearly higher": 2}, "in_PBE0-D3(BJ)": {"bonds_to_the_centre": [{"ligand": "Ph", "count": 1, "distances_Å": {"Mo–C": 2.113}, "bond_order": 0.85, "relaxed_force_constant_N_per_m": 126, "ligand's_intrinsic_charge_e": -0.01}, {"ligand": "Cl", "count": 3, "distances_Å": {"Mo–Cl": 2.273}, "bond_order": 0.92, "relaxed_force_constant_N_per_m": 191, "ligand's_intrinsic_charge_e": -0.23}, {"ligand": "Cl", "count": 1, "distances_Å": {"Mo–Cl": 2.357}, "bond_order": 0.78, "relaxed_force_constant_N_per_m": 130, "ligand's_intrinsic_charge_e": -0.32}, {"ligand": "Cl", "count": 1, "distances_Å": {"Mo–Cl": 2.295}, "bond_order": 0.84, "relaxed_force_constant_N_per_m": 181, "ligand's_intrinsic_charge_e": -0.3}], "angles_degrees": {"C–Mo–Cl": [77, 80, 88, 114, 153], "Cl–Mo–Cl": [79, 86, 88, 91, 92, 101, 104, 163, 167]}, "centre's_charge_e": {"intrinsic": 1.26, "Bader": 2.18}, "dipole_moment_D": 4.0, "highest_filled_level_eV": -7.75, "orbital_gap_eV": 2.66, "zero_point_energy_kJ_per_mol": 254.5, "entropy_at_298_K_J_per_mol_K": 514, "strongest_harmonic_infrared_bands_[cm⁻¹,km/mol]": [[349, 58], [387, 211], [394, 60], [407, 129], [749, 41]], "atoms_Å": "Mo 0.000 0.000 0.000; C 0.450 -2.879 -1.359; C 0.568 -3.592 -2.537; C 0.166 -3.027 -3.743; C -0.368 -1.752 -3.764; C -0.512 -1.031 -2.582; C -0.071 -1.596 -1.383; H 0.777 -3.311 -0.423; H 0.984 -4.592 -2.516; H 0.257 -3.591 -4.664; H -0.710 -1.311 -4.691; H -0.971 -0.052 -2.629; Cl -2.260 0.148 -0.196; Cl -0.315 -1.874 1.395; Cl 0.047 2.077 -0.974; Cl 2.217 -0.188 -0.472; Cl 0.441 0.892 2.037"}}, {"species": "MoCl5", "name": "molybdenum pentachloride", "formula": "Cl5Mo", "spin": "doublet", "⟨S²⟩_in_ωB97M-V": 0.757, "starts_relaxed": {"by the learned potential": 16, "by DFT, until clearly higher": 6}, "in_PBE0-D3(BJ)": {"bonds_to_the_centre": [{"ligand": "Cl", "count": 2, "distances_Å": {"Mo–Cl": 2.229}, "bond_order": 1.02, "relaxed_force_constant_N_per_m": 234, "ligand's_intrinsic_charge_e": -0.21}, {"ligand": "Cl", "count": 2, "distances_Å": {"Mo–Cl": 2.291}, "bond_order": 0.89, "relaxed_force_constant_N_per_m": 210, "ligand's_intrinsic_charge_e": -0.31}, {"ligand": "Cl", "count": 1, "distances_Å": {"Mo–Cl": 2.205}, "bond_order": 1.07, "relaxed_force_constant_N_per_m": 226, "ligand's_intrinsic_charge_e": -0.17}], "angles_degrees": {"Cl–Mo–Cl": [89, 93, 119, 121, 174]}, "centre's_charge_e": {"intrinsic": 1.2, "Bader": 2.09}, "centre's_intrinsic_spin_population": 0.89, "dipole_moment_D": 0.82, "highest_filled_level_eV": -7.73, "orbital_gap_eV": 2.44, "zero_point_energy_kJ_per_mol": 17.7, "entropy_at_298_K_J_per_mol_K": 401, "strongest_harmonic_infrared_bands_[cm⁻¹,km/mol]": [[151, 13], [180, 4], [396, 198], [429, 148], [452, 115]], "atoms_Å": "Mo 0.000 0.000 0.000; Cl -1.721 0.029 -1.417; Cl -1.262 -1.284 1.418; Cl 0.102 1.559 1.590; Cl 1.571 -1.539 -0.168; Cl 1.106 1.438 -1.401"}}, {"species": "Ph", "name": "phenyl radical", "formula": "C6H5", "smiles": "[c]1ccccc1", "spin": "doublet", "⟨S²⟩_in_ωB97M-V": 0.759}], "notes_on_the_results": {"doubts": ["ωB97M-V's reaction energy is 30 kJ/mol below CCSD(T)'s 99 (both electronic), so the main value is unsure."]}, "run_times": ["search over shapes, conformers and spins, with the learned potential OrbMol-v2, 3 runs (6 to 17 atoms): 17 to 112 s each on 4 vCPUs (AMD EPYC).", "PBE0-D3(BJ) relaxations and vibrations, in the DFT code (17 atoms): 759 s on 8 vCPUs (AMD EPYC).", "single points in four functionals, with PBE0's charges and bond orders, in the DFT code (17 atoms): 591 s on 8 vCPUs (AMD EPYC).", "PBE0-D3(BJ) relaxations and vibrations, in the DFT code, 2 runs (6 to 11 atoms): 28 to 1,957 s each on 4 vCPUs (AMD EPYC).", "single points in four functionals, with PBE0's charges and bond orders, in the DFT code, 2 runs (6 to 11 atoms): 41 to 144 s each on 4 vCPUs (AMD EPYC).", "PBE0 single points without and with spin–orbit coupling, in the DFT code (17 atoms): 72 s on 8 vCPUs (AMD EPYC).", "CCSD(T) in a triple-zeta basis, and MP2 in a quadruple-zeta one, in the DFT code (17 atoms): 47 s on one H200.", "PBE0 single points without and with spin–orbit coupling, in the DFT code, 2 runs (6 to 11 atoms): 17 to 94 s each on 4 vCPUs (AMD EPYC).", "CCSD(T) in a triple-zeta basis, and MP2 in a quadruple-zeta one, in the DFT code, 2 runs (6 to 11 atoms): 76 to 484 s each on 16 vCPUs (AMD EPYC).", "PBE0-D3(BJ) single points of the two unrelaxed fragments, in the DFT code (6 atoms): 17 s on 8 vCPUs (AMD EPYC)."]}